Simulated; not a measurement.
{"formula": "Sc3Se2S", "space_group": "Immm", "property": "shifts of the vibrations at Γ with pressure", "method": {"name": "harmonic modes at Γ, from force constants by perturbation theory in r²SCAN, in cells with 2% less and more volume, with the shape and atoms relaxed", "program": "The DFT code, with our own scripts for the modes and their slopes", "known_error": "In our only test on a metal, Sb, the slope was nearly twice the measured one, while in 14 insulators without moments, half of 62 measured slopes, all under 10 cm⁻¹ per GPa, were met within 0.4."}, "notes": ["A Grüneisen parameter is −d ln ν/d ln V, and a slope is that times the frequency over the bulk modulus, both at zero pressure and 0 K.", "In our tests, two codes' Grüneisen parameters differed by up to 0.15 for lines above 170 cm⁻¹, and mostly by up to 0.4 for those from 90 to 150, and none under 90 was compared. For a line near 90 cm⁻¹ that pressure softens fast, they were −5.9 and −4.4.", "In our tests on 20 non-magnetic metals in r²SCAN, 1.5 times the k-points along each axis changed the highest line's Grüneisen parameter by 3% or less in 18, and by 10 and 14% in the other two.", "The k-points can move a metal's low modes far: in our tests a denser mesh raised one by half in one metal, and made a large imaginary one real in another.", "Wavevectors q are in the reciprocal axes of the conventional cell."], "caution": "Some of these results are doubtful; see the notes after them.", "structure": {"cell": {"a": 3.806, "b": 5.341, "c": 11.526}, "sites": [["Sc", "2a", 0, 0, 0], ["Sc", "4i", 0, 0, 0.3548], ["Se", "4j", 0.5, 0, 0.1719], ["S", "2d", 0.5, 0, 0.5]], "relaxed_in": "r²SCAN", "starting_structure": "a calculated one from the Alexandria database"}, "values": {"highest_mode_slope_cm-1_per_GPa": 5.2, "highest_mode_gruneisen_parameter": 1.28, "least_gruneisen_parameter_of_modes_from_50_cm-1": -0.3, "modes": [{"frequency_cm-1": 97, "symmetry": "B3g", "allowed_in": "Raman", "gruneisen_parameter": -0.3, "slope_cm-1_per_GPa": -0.4, "kinetic_energy_and_motion": "Se 58%, Sc 42%"}, {"frequency_cm-1": 108, "symmetry": "B2u", "allowed_in": "infrared", "gruneisen_parameter": 0.8, "slope_cm-1_per_GPa": 0.9, "kinetic_energy_and_motion": "Sc 70%, S 17%"}, {"frequency_cm-1": 133, "symmetry": "B3u", "allowed_in": "infrared", "gruneisen_parameter": 2.2, "slope_cm-1_per_GPa": 3.4, "kinetic_energy_and_motion": "Sc 67%, Se 18%, S 15%"}, {"frequency_cm-1": 140, "symmetry": "B2g", "allowed_in": "Raman", "gruneisen_parameter": 1.1, "slope_cm-1_per_GPa": 1.7, "kinetic_energy_and_motion": "Se 78%, Sc 22%"}, {"frequency_cm-1": 156, "symmetry": "B1u", "allowed_in": "infrared", "gruneisen_parameter": 1.6, "slope_cm-1_per_GPa": 2.9, "kinetic_energy_and_motion": "Sc 73%, Se 16%"}, {"frequency_cm-1": 163, "symmetry": "Ag", "allowed_in": "Raman", "gruneisen_parameter": 0.9, "slope_cm-1_per_GPa": 1.6, "kinetic_energy_and_motion": "Se 84%, Sc 16%"}, {"frequency_cm-1": 188, "symmetry": "B2g", "allowed_in": "Raman", "gruneisen_parameter": 2.47, "slope_cm-1_per_GPa": 5.2, "kinetic_energy_and_motion": "Sc 78%, Se 22%"}, {"frequency_cm-1": 197, "symmetry": "Ag", "allowed_in": "Raman", "gruneisen_parameter": 1.84, "slope_cm-1_per_GPa": 4.1, "kinetic_energy_and_motion": "Sc 84%, Se 16%; stretches Sc–Se"}, {"frequency_cm-1": 207, "symmetry": "B3u", "allowed_in": "infrared", "gruneisen_parameter": 2.23, "slope_cm-1_per_GPa": 5.2, "kinetic_energy_and_motion": "Sc 65%, Se 34%; stretches Sc–Se"}, {"frequency_cm-1": 218, "symmetry": "B1u", "allowed_in": "infrared", "gruneisen_parameter": 2.17, "slope_cm-1_per_GPa": 5.3, "kinetic_energy_and_motion": "Sc 64%, Se 35%; stretches Sc–Se"}, {"frequency_cm-1": 253, "symmetry": "B2u", "allowed_in": "infrared", "gruneisen_parameter": 1.96, "slope_cm-1_per_GPa": 5.6, "kinetic_energy_and_motion": "Sc 57%, Se 38%; stretches Sc–Se"}, {"frequency_cm-1": 258, "symmetry": "B3g", "allowed_in": "Raman", "gruneisen_parameter": 1.95, "slope_cm-1_per_GPa": 5.6, "kinetic_energy_and_motion": "Sc 58%, Se 42%; stretches Sc–Se"}, {"frequency_cm-1": 294, "symmetry": "B2u", "allowed_in": "infrared", "gruneisen_parameter": 1.54, "slope_cm-1_per_GPa": 5.1, "kinetic_energy_and_motion": "S 68%, Sc 31%; stretches Sc–S"}, {"frequency_cm-1": 338, "symmetry": "B1u", "allowed_in": "infrared", "gruneisen_parameter": 1.28, "slope_cm-1_per_GPa": 4.9, "kinetic_energy_and_motion": "S 78%, Sc 22%; stretches Sc–S"}, {"frequency_cm-1": 365, "symmetry": "B3u", "allowed_in": "infrared", "gruneisen_parameter": 1.28, "slope_cm-1_per_GPa": 5.2, "kinetic_energy_and_motion": "S 73%, Sc 27%; stretches Sc–S"}], "bulk_modulus_GPa": 89, "percent_change_of_axes_for_1_percent_of_volume": {"a": 0.37, "b": 0.28, "c": 0.34}}, "ground_state": {"method": "r²SCAN", "program": "dft", "energy_above_hull_meV_per_atom": 47, "magnetic_order": "none"}, "notes_on_the_results": {"notes": ["If it's really a metal, free electrons largely hide the infrared lines.", "Its harmonic spectrum, by frozen waves, has a mode of 122i cm⁻¹ at q = (1/2, 1/2, 1/2), so the crystal may distort at 0 K, and all of this is for the undistorted structure."]}, "run_times": {"this_property": ["r²SCAN relaxation in a fixed cell, 6 runs (6 atoms, 960 k-points): from 5 s (1 step) to 22 s (4 steps) on 16 vCPUs, summing to 76 s.", "r²SCAN DFPT Γ-point phonons with their ground state, 3 runs (6 atoms, 960 k-points): 5.4 to 11 min each on 16 vCPUs, summing to 22 min.", "Together these used 6.2 vCPU-hours."]}}